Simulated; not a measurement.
{"formula": "Ge4Te3Se", "space_group": "R3m", "property": "point defect", "of": {"defect": "interstitial Te"}, "method": {"name": "r²SCAN+rVV10 supercell at one k-point, searched from several starting structures in PBEsol, corrected for its size, and set against HSE06's band edges", "program": "VASP 6.6.1, with our DFT code for the band edges and the permittivity, and pydefect 0.10.1 for the correction", "known_error": "This sort of defect wasn't checked systematically, but donors' levels deeper than 0.1 eV were 0.4 eV from measured ones on average, and anion vacancies' 0.6 eV; formation energies were 0.5 eV off for Schottky and Frenkel pairs, nearly all in halides, and a like calculation of neutral oxygen vacancies was 0.8 eV off."}, "notes": ["Charges from 0 to −2 were calculated, in a supercell of 48 atoms whose images lie 10.2 Å apart. There, at one mean-value k-point, away from Γ, VASP relaxed eleven defect structures with PBEsol, and then, with r²SCAN+rVV10, the best at each charge that the defect held. A relaxation stops, often at its first step in the second functional, once it is predicted to gain under 4 meV more in the first or 8 meV in the second, and that gain is counted. One that runs out of steps may have up to 50 meV left. The size correction (after Kumagai and Oba) uses a static permittivity of 38 to 106 by axis, from our DFT code's perturbation theory with r²SCAN. That functional gives this crystal a direct gap of only 0.35 eV, so the permittivity is a rough one, from a coarse k-mesh that avoids the points of high symmetry.", "Each charge's spin was chosen in PBEsol, at a k-point that splits degenerate levels, so a higher one may be the true one. Only its likeliest places were calculated, so a lower one may have been missed. Only the nearest neighbours are listed, so longer bonds may be left out.", "The remaining notes are on the crystal's structure and ground state.", "The ground state's two gaps alone don't show whether spin–orbit coupling has inverted the bands."], "caution": "Some of these results are doubtful; see the notes after them.", "structure": {"cell": {"a": 8.236, "c": 10.785}, "sites": [["Ge", "3a", 0, 0, 0], ["Ge", "9b", 0.1575, 0.8425, 0.3335], ["Te", "9b", 0.1664, 0.8336, 0.802], ["Se", "3a", 0, 0, 0.4559]], "relaxed_in": "r²SCAN+rVV10", "starting_structure": "an ordered model of a disordered alloy, made by putting other elements into a structure from the Materials Project or the Crystallography Open Database and relaxing it with the learned potential PET-OMat"}, "values": {"stable_charges": null, "transition_levels": null, "formation_energy_with_fermi_level_at_valence_band_top_eV": null, "formation_energy_with_fermi_level_in_mid_gap_eV": null}, "ground_state": {"method": "r²SCAN+rVV10", "program": "our DFT code", "energy_above_hull_meV_per_atom": 47, "magnetic_order": "none"}, "notes_on_the_results": {"notes": ["The band edges are HSE06's, by our DFT code, 0.5 eV apart. Aligned by the mean electrostatic potential, HSE06's valence-band top lies 0.07 eV below r²SCAN+rVV10's, and its conduction-band bottom 0.09 eV above r²SCAN+rVV10's, whose gap is 0.33 eV with the supercell's settings. These values leave out spin–orbit coupling, which narrows the ground state's gap by 0.06 eV. Unless it is said below, a deep level stays put while those edges move, so its depth changes by that edge's shift.", "The defect's levels aren't settled, since at a charge of −2 the whole cell rearranged. Started from the same rearrangement, the perfect supercell gains nothing that matters in PBEsol, so the rearrangement is the defect's own, and reaches too far for this cell.", "The study goes on without counting those runs of the defect, so none of the numbers below is settled. That leaves no calculated state at a charge of −2, though one there may be stable. It may lie far lower, so any formation energy below may be far too high, and any charge beyond those that were calculated is a guess. As the Fermi level rises through the gap, the defect's charge goes from 0 to −1. (0/−1) lies 0.42 eV above the valence-band top and 0.07 eV below the conduction-band bottom. At a charge of −1 the hole has a wide orbital made of the band's own states, so that hole's energy is counted from the valence-band top, and moves with it from r²SCAN to HSE06.", "At a charge of −1, with one unpaired electron and 41% of the atoms' spin on two Ge, it has 1 Se at 2.60 Å, 3 Ge at 2.85 to 3.11 Å and 1 Te at 3.24 Å, and one Ge atom has moved 1.5 Å away from it. At a charge of 0, it has 1 Se at 2.59 Å, 3 Ge at 2.76 to 2.98 Å and 1 Te at 3.17 Å, and 2 Se atoms have moved 0.8 to 1.0 Å away from it.", "Formation energy, not settled: 1.12 eV with the Fermi level in mid-gap (1.12 eV at the valence-band top and 1.05 eV at the conduction-band bottom), under the conditions of growth that favour the defect most, with a chemical potential, counted from the element at 0 K, of −0.07 eV for Te, in equilibrium with solid GeTe from Alexandria and solid GeSe₂ from the Materials Project. Under the conditions that favour it least, it costs 0.07 eV more. These energies put the crystal 47 meV per atom above its competing phases of other formulas, so it is taken as level with them, which narrows the chemical potentials' range or fixes them.", "At a charge of 0 and −2 at least one starting structure didn't settle, or rearranged the whole cell, and is left out. No run was made at a positive charge, since the search stops where PBEsol shows no level of the defect's own for more holes, so such a state isn't ruled out.", "These further numbers aren't settled. A state at a charge of −2 isn't counted, since the whole cell rearranged. If it is counted, then by r²SCAN+rVV10's own states, at 0, −1 and −2, (0/−2) lies 0.09 eV below the conduction-band bottom.", "The remaining notes are on the crystal's structure and ground state.", "In r²SCAN+rVV10, a gap as narrow as this crystal's is often half the real one, or less."]}, "run_times": {"this_property": ["Our DFT code, r²SCAN single point, 2 runs (8 atoms): 6 s (54 k-points) and 7 s (196 k-points) on 4 vCPUs (AMD EPYC).", "Our DFT code, r²SCAN single point with band energies, 4 runs (8 atoms, 108 k-points): from 9 s (bands at 28 k-points) to 20 s (bands at 101 k-points) on 4 vCPUs (AMD EPYC), summing to 49 s.", "Our DFT code, HSE06 single point with band energies (8 atoms, 80 k-points, bands at 3 k-points): 69 s on 16 vCPUs (AMD EPYC).", "Our DFT code, r²SCAN DFPT permittivity and Born charges with their ground state (8 atoms, 50 k-points): 2.4 min on 4 vCPUs (AMD EPYC).", "Our DFT code, r²SCAN DFPT Γ-point phonons with their ground state (8 atoms, 50 k-points): 22 s on 16 vCPUs (AMD EPYC).", "pydefect, finite-size charge corrections, 5 runs: 2 to 4 s each on 4 vCPUs, summing to 13 s.", "Its runs, timed or not, include those on the perfect crystal, and any on an element, but not those behind its hull of competing phases."]}}